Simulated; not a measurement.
{"formula": "BaCuAl6", "space_group": "P4/mmm", "property": "electric field gradients and quadrupole couplings", "method": {"name": "r²SCAN", "program": "dft", "known_error": "In our tests on 74 crystals, 83 quadrupole couplings of various elements lay typically 10% from the measured ones, and within 25% four times in five, though small ones can be far off."}, "notes": ["The gradients are for atoms at rest. Vzz is the tensor's principal value of largest size. A coupling is the size of eQVzz/h, for the isotope's tabulated quadrupole moment Q (Stone, IAEA, INDC(NDS)-0833, 2021). A site's number counts its element's sites in the structure's order."], "caution": "Some of these results are doubtful; see the notes after them.", "structure": {"cell": {"a": 4.412, "c": 8.372}, "sites": [["Ba", "1a", 0, 0, 0], ["Cu", "1b", 0, 0, 0.5], ["Al", "2h", 0.5, 0.5, 0.1587], ["Al", "4i", 0, 0.5, 0.3399]], "relaxed_in": "r²SCAN", "starting_structure": "a calculated one from the Alexandria database"}, "values": {"sites": {"Ba": {"Vzz_1e21_V_per_m2": 3.89, "asymmetry": 0.0, "isotope": "137Ba", "quadrupole_coupling_size_MHz": 22.2, "highest_NQR_line_MHz": 11.1}, "Cu": {"Vzz_1e21_V_per_m2": 0.43, "asymmetry": 0.0, "Vzz_axis": "along c", "isotope": "63Cu", "quadrupole_coupling_size_MHz": 2.31, "highest_NQR_line_MHz": 1.16}, "Al1": {"Vzz_1e21_V_per_m2": -0.3, "asymmetry": 0.0, "isotope": "27Al", "quadrupole_coupling_size_MHz": 1.05, "highest_NQR_line_MHz": 0.315}, "Al2": {"Vzz_1e21_V_per_m2": -1.6, "asymmetry": 0.64, "isotope": "27Al", "quadrupole_coupling_size_MHz": 5.66, "highest_NQR_line_MHz": 1.59}}}, "ground_state": {"method": "r²SCAN", "program": "dft", "energy_above_hull_meV_per_atom": 32, "magnetic_order": "none"}, "notes_on_the_results": {"notes": ["At Cu, a coarser mesh of k-points changes the gradient by 21%.", "By Löwdin's projections, Cu's d orbitals hold 9.69 electrons, and dxy + dx²−y² − (dxz + dyz)/2 − dz² is −0.03, with z along the axis of Vzz. These counts move charge from anions to cations, so they compare only between sites with like neighbours, and to about 0.03 electron. A positive imbalance makes Vzz more positive, but uneven p orbitals, which aren't counted, often outweigh it.", "At Ba, Al1 and Al2, a coarser mesh of k-points may change the gradient by up to a quarter, or by 0.04 × 10²¹ V/m² where it is small."]}, "run_times": {"this_property": ["r²SCAN single point with electric field gradients (8 atoms, 2,366 k-points): 8 s on 16 vCPUs (AMD EPYC).", "r²SCAN single point with electric field gradients (8 atoms, 1,152 k-points): 16 s on 4 vCPUs (AMD EPYC).", "r²SCAN single point (8 atoms, 512 k-points): 10 s on 4 vCPUs (AMD EPYC).", "Together these used 3.9 vCPU-minutes."]}}